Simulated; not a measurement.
{"formula": "Li6Fe5O12", "space_group": "C2", "property": "band gap", "method": {"name": "HSE06, without phonons or spin–orbit coupling", "program": "dft", "known_error": "In our tests on 44 magnetic insulators of 3d metals, HSE06 missed the measured gap, mostly an edge of absorption, by 0.7 eV on average, and was usually too wide."}, "notes": ["The least direct gap is taken within one spin.", "HSE06's band edges were sought on its k-mesh, at points where the ground state's bands lie at or near their edges, and where its own levels pointed to a narrower gap. So a place that symmetry doesn't fix is usually taken from those bands, and is only rough.", "HSE06 can hold up moments and open a false gap in a compound that is really a metal, as many with one d electron or a mixed valence are.", "Coordinates of k are in the reciprocal axes of the conventional cell.", "The remaining notes are on the crystal's structure and ground state.", "r²SCAN+U can choose the wrong magnetic order, or give one to a crystal that really has none."], "structure": {"cell": {"a": 5.267, "b": 8.507, "c": 9.391, "beta": 97.49}, "sites": [["Li", "2a", 0, 0, 0], ["Li", "2a", 0, 0.3316, 0], ["Li", "4c", 0.2317, 0.1672, 0.2389], ["Li", "4c", 0.2496, 0.847, 0.2438], ["Fe", "2a", 0, 0.6786, 0], ["Fe", "2b", 0, 0.1868, 0.5], ["Fe", "2b", 0, 0.8295, 0.5], ["Fe", "4c", 0.2433, 0.508, 0.2499], ["O", "4c", 0.0667, 0.0096, 0.3632], ["O", "4c", 0.0759, 0.5114, 0.8642], ["O", "4c", 0.1219, 0.8289, 0.8848], ["O", "4c", 0.1462, 0.1544, 0.8751], ["O", "4c", 0.1552, 0.3406, 0.3706], ["O", "4c", 0.1656, 0.6855, 0.3838]], "relaxed_in": "r²SCAN+U (U = 2.5 eV on Fe)", "starting_structure": "a calculated one from the Materials Project"}, "values": {"band_gap_eV": 1.43, "gap_type": "indirect", "valence_top_at": "near k = (0.24, 0.42, 0.11)", "conduction_bottom_at": "zone-boundary point k = (0, 1, 0.5)", "least_direct_gap_eV": 1.54, "least_direct_gap_at": "zone-boundary point k = (0, 1, 0.5)", "sizes_of_the_largest_moments_within_atomic_spheres_μB": {"Fe": 3.94, "O": 0.16}}, "ground_state": {"method": "r²SCAN+U", "program": "dft", "energy_above_hull_meV_per_atom": 43, "band_gap_eV": 0.53, "magnetic_order": "ferrimagnetic"}, "notes_on_the_results": {"notes": ["Both edges belong to the majority spin."]}, "run_times": {"this_property": ["HSE06 single point with band energies (23 atoms, 32 k-points, bands at 8 k-points, spin-polarised): 3.1 min on 16 vCPUs (Intel Xeon)."]}}